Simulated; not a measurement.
{"formula": "CaMg2Cl6·12H2O", "space_group": "R-3", "property": "refractive index and optical absorption", "method": {"name": "r²SCAN+rVV10 by independent particles, moved to HSE06's gap, without excitons, local fields, phonons or spin–orbit coupling", "program": "dft", "known_error": "In our tests on three crystals of molecules or rare-gas atoms the refractive index was 6 to 9% too high, partly because their relaxed cells are denser than the measured ones."}, "notes": ["The onsets rest on HSE06's gap, which is too narrow in such crystals, and leave out excitons, which lower a real edge and so take back much of that error, or reverse it. In our two tests, that gap lay 0.3 and 0.4 eV above the measured edge of absorption.", "The remaining notes are on the crystal's structure and ground state.", "In a crystal of molecules, the gap in r²SCAN+rVV10 was typically 35 to 45% narrower than by G₀W₀ in our tests."], "values": {"refractive_index_at_long_wavelengths": 1.55, "electronic_permittivity": 2.4, "refractive_index_at_589_nm": 1.56, "refractive_index_at_589_nm_by_polarisation": {"across c": 1.57, "along c": 1.55}, "birefringence_at_long_wavelengths": 0.015, "birefringence_at_589_nm": 0.015, "abbe_number": 56, "onset_of_direct_absorption_at_1_per_μm_eV": 6.85, "onset_above_band_gap_eV": 0.07, "onset_of_direct_absorption_at_10_per_μm_eV": 7.51, "direct_absorption_at_589_nm_per_μm": 0, "efficiency_of_an_ideal_solar_cell_0.5_μm_thick_by_direct_absorption_percent": 0.0}, "measured": ["Measured: refractive index 1.52 (tachyhydrite, at 589 nm, single value).", "Measured: refractive index 1.52 (tachyhydrite, at 589 nm, in the basal plane, 298 K).", "Measured: refractive index 1.512 (tachyhydrite, at 589 nm, along c).", "Measured: refractive index 1.52 (tachyhydrite, at 589 nm, in the basal plane).", "Measured: refractive index 1.512 (tachyhydrite, at 589 nm, along c, 298 K).", "Measured: size of the birefringence 0.008 (tachyhydrite, single crystal, at 589 nm)."], "structure": {"cell": {"a": 9.974, "c": 17.177}, "sites": [["Ca", "3a", 0, 0, 0], ["Mg", "6c", 0, 0, 0.324], ["O", "18f", 0.0659, 0.1937, 0.3902], ["O", "18f", 0.0747, 0.1915, 0.7457], ["H", "18f", 0.0033, 0.7785, 0.5843], ["H", "18f", 0.0326, 0.1843, 0.7979], ["H", "18f", 0.0482, 0.5574, 0.4111], ["H", "18f", 0.0902, 0.8297, 0.4084], ["Cl", "18f", 0.0735, 0.8232, 0.0939]], "relaxed_in": "r²SCAN+rVV10", "starting_structure": "a measured one from the Crystallography Open Database"}, "ground_state": {"method": "r²SCAN+rVV10", "program": "dft", "energy_above_hull_meV_per_atom": 5, "magnetic_order": "none"}, "notes_on_the_results": {"notes": ["Every transition is moved up by 0.90 eV, which makes the least direct gap 6.78 eV, as in HSE06. That is also its band gap.", "The transition across r²SCAN+rVV10's least direct gap, at Γ, is forbidden or nearly so: its Kane energy 2|p|²/m is under 0.01 eV. The first transition at that point whose mean Kane energy is 1 eV or more lies 0.06 eV higher.", "Up to 14 eV, the mean ε₂, smoothed by 0.1 eV, has peaks of 2.9 at 8.6 eV, 3.5 at 10.2 eV and 2.5 at 13.3 eV."]}, "run_times": {"this_property": ["HSE06 single point with band energies (45 atoms, 3×3×3 k-mesh, bands at 3 k-points): 42 s on 16 vCPUs (AMD EPYC).", "r²SCAN+rVV10 single point with independent-particle optics (45 atoms, 50 k-points, 212 bands, k·p interpolation between the k-points): 26 s on 16 vCPUs (AMD EPYC).", "r²SCAN+rVV10 single point with independent-particle optics (45 atoms, 50 k-points, 1 k-point for the optics, 87 empty bands): 19 s on 16 vCPUs (AMD EPYC).", "Together these used 23 vCPU-minutes."]}}